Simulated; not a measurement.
{"formula": "Pb2(PO4)I", "space_group": "P2_1/c", "property": "electronic permittivity and Born charges", "method": {"name": "HSE06 perturbation theory, with the ions held, on the structure from r²SCAN", "program": "dft", "known_error": "In our tests of HSE06 on 19 crystals without moments, the electronic permittivity was typically 2% from the measured one, and at worst 35% too low."}, "notes": ["The indices and the reflectance, at normal incidence, hold well below the gap and above the vibrations, and the polarisability is by Clausius and Mossotti's relation. A single permittivity is a mean over directions, and the single index and the reflectance follow from the mean electronic permittivity. The principal indices are listed lowest first, and the birefringence is their spread.", "Tensors have x along a and y in the plane of a and b, and a Born tensor is that of the atom at its site's listed position, with a row for each direction of the field. An element's sites are numbered in the structure's order.", "The structure's stability wasn't tested in HSE06.", "The values leave out spin–orbit coupling.", "The remaining notes are on the crystal's structure and ground state.", "The gap in r²SCAN is typically 20 to 30% too narrow, by our tests.", "With spin–orbit coupling a gap in r²SCAN is usually too narrow, so it needn't be nearer the real one than the gap without."], "caution": "Some of these results are doubtful; see the notes after them.", "structure": {"cell": {"a": 9.169, "b": 8.771, "c": 8.648, "beta": 111.19}, "sites": [["Pb", "4e", 0.1522, 0.2029, 0.0441], ["Pb", "4e", 0.2694, 0.6752, 0.975], ["P", "4e", 0.0401, 0.5496, 0.2307], ["O", "4e", 0.0825, 0.5969, 0.4144], ["O", "4e", 0.0926, 0.1153, 0.7268], ["O", "4e", 0.1137, 0.6664, 0.1463], ["O", "4e", 0.1402, 0.0618, 0.3594], ["I", "4e", 0.4991, 0.0621, 0.7513]], "relaxed_in": "r²SCAN", "starting_structure": "a calculated one from the Materials Project"}, "values": {"electronic_permittivity": 4.23, "refractive_index": 2.06, "principal_refractive_indices": [1.974, 2.09, 2.107], "birefringence": 0.133, "reflectance_below_the_gap": 0.12, "electronic_polarisability_Å3_per_formula_unit": 20.1, "electronic_permittivity_tensor": [[4.12, 0, 0.24], [0, 4.44, 0], [0.24, 0, 4.15]], "born_charges_e": [{"site": "Pb1", "mean": 3.48, "tensor": [[3.39, -0.02, -0.13], [0, 3.7, 0.15], [-0.1, 0.09, 3.34]]}, {"site": "Pb2", "mean": 3.56, "tensor": [[3.69, -0.15, 0.07], [-0.36, 3.87, 0.03], [0.29, 0.08, 3.13]]}, {"site": "P", "mean": 3.74, "tensor": [[3.44, 0.16, 0], [0.03, 3.85, 0.44], [0.5, -0.2, 3.91]]}, {"site": "O1", "mean": -2.42, "tensor": [[-2.29, -0.13, 0.25], [-0.04, -2.48, -0.62], [-0.11, -0.54, -2.5]]}, {"site": "O2", "mean": -2.13, "tensor": [[-1.52, -0.53, 0.27], [-0.69, -2.88, 0.25], [0.2, 0.12, -1.98]]}, {"site": "O3", "mean": -2.31, "tensor": [[-2.87, -0.53, 0.61], [-0.4, -1.84, 0.3], [0.32, 0.43, -2.24]]}, {"site": "O4", "mean": -2.3, "tensor": [[-2.36, 0.62, -0.67], [0.48, -2.43, 0.2], [-0.82, 0.36, -2.1]]}, {"site": "I", "mean": -1.62, "tensor": [[-1.48, -0.25, -0.39], [-0.29, -1.8, -0.5], [-0.28, -0.37, -1.57]]}]}, "ground_state": {"method": "r²SCAN", "program": "dft", "energy_above_hull_meV_per_atom": 0, "magnetic_order": "none"}, "notes_on_the_results": {"notes": ["Those differ slightly, which adds to the error of any difference between the runs, and can by itself fail a check.", "The field's k-mesh was a little too coarse. So HSE06's response is corrected by two thirds of the change that r²SCAN shows from that mesh to a converged one, since HSE06's electronic permittivity changed by about that share in our tests. Uncorrected, the mean electronic permittivity is 4.19.", "The remaining notes are on the crystal's structure and ground state.", "The ground state's band edges weren't searched for again with spin–orbit coupling, so its gap with that may be too wide."]}, "run_times": {"this_property": ["HSE06 single point (32 atoms, 6 k-points): 34 s on 16 vCPUs (Intel Xeon).", "HSE06 DFPT permittivity and Born charges with their ground state (32 atoms, 6 k-points): 36 min on 32 vCPUs (Intel Xeon).", "r²SCAN DFPT permittivity and Born charges with their ground state (32 atoms, 6 k-points): 2.9 min on 16 vCPUs (Intel Xeon).", "r²SCAN DFPT permittivity and Born charges with their ground state (32 atoms, 16 k-points, further k-points of its own for the field's response): 6.5 min on 4 vCPUs (Intel Xeon 6975P-C).", "Together these used 20 vCPU-hours."]}}